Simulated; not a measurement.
{"series": "on amorphous SiO₂ with 4.1 OH per nm²: first a precursor of Zr binds at O–H and loses NMe₂ as HNMe₂; then the grafted group loses NMe₂ as HNMe₂ to another O–H; and in this step H₂O replaces the grafted group's NMe₂ with OH, releasing HNMe₂", "what_changes": "the rest of the precursor", "about": "These values are gathered from the members' own records, and the series may have further members that aren't given here. A pair of members is compared in the methods that have both. The methods disagree on it if two put it in opposite orders, each by more than any stated margin, and it's otherwise too close to tell if one is within that margin. Signs are counted likewise. A percentage is null where the mean size is within the margin. Agreement between methods doesn't show that they're right.", "quantities": [{"quantity": "the barrier from the lowest earlier minimum on the surface to the saddle, in eV", "methods_and_checks": ["Plane-wave PAW DFT on slabs in VASP 6.6.1, with no zero-point terms. A learned potential proposed the structures, r²SCAN+rVV10 converged them, and any other method is a single point on those. This sort of step missed our check against measurements. Against 4 measured apparent activation energies, of silanes with silica's OH and of water with Al–CH₃, with zero-point terms added, r²SCAN+rVV10 was off by 0.27 eV on average (31% of their mean size), and too low in 2. On the same structures the error was 0.26 eV (30%) in HSE06-D3(BJ), 0.28 eV (33%) in rev-vdW-DF2, 0.48 eV (56%) in RPBE. Of 5 differences over 0.3 eV between those cases, r²SCAN+rVV10 had the right sign in 3, and was off by 0.45 eV (55%) on average. One reference was measured in supercritical CO₂, and one is our slope through two measured rates. No barrier of a metal precursor, or on a nitride, was checked. As a rough test of energies, one molecule's ligand exchanges in r²SCAN+rVV10 released this share of a whole cycle's measured heat, which includes the film's condensation: 72% for Al₂O₃. These checks, and any counts of repeated searches, are from calculations in our DFT code, another code. On our DFT code's structures for 81 cases, VASP's barriers and energies differed from that code's by a mean 0.016 eV in r²SCAN+rVV10 (1.4% of their mean size), by 0.009 eV or less in HSE06-D3(BJ) and RPBE (under 1%), and by 0.031 eV in rev-vdW-DF2 (3%). In the 38 quickest of 64 cases that were repeated whole, r²SCAN+rVV10's values differed by a median 0.013 eV (1%). But three of those searches ended with another path or site, and had values up to fourfold, or 1.5 eV, apart. RPBE has no dispersion term, so can put a state that dispersion binds, as it does a large adsorbed molecule, far too high. The methods' agreement is therefore also counted without it. A value “on a cluster” is a hybrid's on the slab, corrected to the named method on a cluster that is cut from it, and so isn't independent of that hybrid's."], "members": [{"member": "Zr(NMe₂)₄", "note": "Its own record lists a doubt. Its first exchange was kept to paired silanols, and so may be at another site than that exchange's own record has. It lies at whichever site of one amorphous patch its own search chose, so a difference from another member can be that of their sites.", "r²SCAN+rVV10": 0.27, "HSE06-D3(BJ)": 0.38, "rev-vdW-DF2": 0.33, "RPBE": 0.77, "ωB97M-V on a cluster": 0.32}, {"member": "ZrCp(NMe₂)₃", "note": "Its own record lists a doubt. Its first exchange was kept to paired silanols, and so may be at another site than that exchange's own record has. It lies at whichever site of one amorphous patch its own search chose, so a difference from another member can be that of their sites.", "r²SCAN+rVV10": 0.57, "HSE06-D3(BJ)": 0.64, "rev-vdW-DF2": 0.62, "RPBE": 0.74, "ωB97M-V on a cluster": 0.6}], "agreement": {"margin": 0.03, "all methods but RPBE and ωB97M-V on a cluster": {"on_each_member's_sign": {"agree": 2, "disagree": 0}, "on_each_pair's_order": {"agree": 1, "disagree": 0}}, "all methods": {"on_each_member's_sign": {"agree": 2, "disagree": 0}, "on_each_pair's_order": {"agree": 0, "disagree": 0, "too_close_to_tell": 1}}, "HSE06-D3(BJ) against r²SCAN+rVV10": {"on_each_member's_sign": {"agree": 2, "disagree": 0}, "on_each_pair's_order": {"agree": 1, "disagree": 0}, "mean_difference": 0.09, "mean_absolute_difference_as_percent_of_the_mean_size": 21.4, "mean_absolute_difference_in_changes_between_members_as_percent_of_their_mean_size": 13.3}, "rev-vdW-DF2 against r²SCAN+rVV10": {"on_each_member's_sign": {"agree": 2, "disagree": 0}, "on_each_pair's_order": {"agree": 1, "disagree": 0}, "mean_difference": 0.055, "mean_absolute_difference_as_percent_of_the_mean_size": 13.1, "mean_absolute_difference_in_changes_between_members_as_percent_of_their_mean_size": 3.3}, "RPBE against r²SCAN+rVV10": {"on_each_member's_sign": {"agree": 2, "disagree": 0}, "on_each_pair's_order": {"agree": 0, "disagree": 0, "too_close_to_tell": 1}, "mean_difference": 0.335, "mean_absolute_difference_as_percent_of_the_mean_size": 79.8, "mean_absolute_difference_in_changes_between_members_as_percent_of_their_mean_size": 110.0}, "ωB97M-V on a cluster against r²SCAN+rVV10": {"on_each_member's_sign": {"agree": 2, "disagree": 0}, "on_each_pair's_order": {"agree": 1, "disagree": 0}, "mean_difference": 0.04, "mean_absolute_difference_as_percent_of_the_mean_size": 9.5, "mean_absolute_difference_in_changes_between_members_as_percent_of_their_mean_size": 6.7}}}, {"quantity": "the largest rise on the whole way from the reactants to the products, any desorption included, in eV", "methods_and_checks": ["Plane-wave PAW DFT on slabs in VASP 6.6.1, with no zero-point terms. A learned potential proposed the structures, r²SCAN+rVV10 converged them, and any other method is a single point on those. This sort of step missed our check against measurements. Against 4 measured apparent activation energies, of silanes with silica's OH and of water with Al–CH₃, with zero-point terms added, r²SCAN+rVV10 was off by 0.27 eV on average (31% of their mean size), and too low in 2. On the same structures the error was 0.26 eV (30%) in HSE06-D3(BJ), 0.28 eV (33%) in rev-vdW-DF2, 0.48 eV (56%) in RPBE. Of 5 differences over 0.3 eV between those cases, r²SCAN+rVV10 had the right sign in 3, and was off by 0.45 eV (55%) on average. One reference was measured in supercritical CO₂, and one is our slope through two measured rates. No barrier of a metal precursor, or on a nitride, was checked. As a rough test of energies, one molecule's ligand exchanges in r²SCAN+rVV10 released this share of a whole cycle's measured heat, which includes the film's condensation: 72% for Al₂O₃. These checks, and any counts of repeated searches, are from calculations in our DFT code, another code. On our DFT code's structures for 81 cases, VASP's barriers and energies differed from that code's by a mean 0.016 eV in r²SCAN+rVV10 (1.4% of their mean size), by 0.009 eV or less in HSE06-D3(BJ) and RPBE (under 1%), and by 0.031 eV in rev-vdW-DF2 (3%). In the 38 quickest of 64 cases that were repeated whole, r²SCAN+rVV10's values differed by a median 0.013 eV (1%). But three of those searches ended with another path or site, and had values up to fourfold, or 1.5 eV, apart. RPBE has no dispersion term, so can put a state that dispersion binds, as it does a large adsorbed molecule, far too high. The methods' agreement is therefore also counted without it. A value “on a cluster” is a hybrid's on the slab, corrected to the named method on a cluster that is cut from it, and so isn't independent of that hybrid's."], "members": [{"member": "Zr(NMe₂)₄", "note": "Its own record lists a doubt. Its first exchange was kept to paired silanols, and so may be at another site than that exchange's own record has. It lies at whichever site of one amorphous patch its own search chose, so a difference from another member can be that of their sites.", "r²SCAN+rVV10": 1.15, "HSE06-D3(BJ)": 1.13, "rev-vdW-DF2": 1.07, "RPBE": 0.77, "ωB97M-V on a cluster": 1.14}, {"member": "ZrCp(NMe₂)₃", "note": "Its own record lists a doubt. Its first exchange was kept to paired silanols, and so may be at another site than that exchange's own record has. It lies at whichever site of one amorphous patch its own search chose, so a difference from another member can be that of their sites.", "r²SCAN+rVV10": 0.74, "HSE06-D3(BJ)": 0.64, "rev-vdW-DF2": 0.65, "RPBE": 0.74, "ωB97M-V on a cluster": 0.74}], "agreement": {"margin": 0.03, "all methods but RPBE and ωB97M-V on a cluster": {"on_each_member's_sign": {"agree": 2, "disagree": 0}, "on_each_pair's_order": {"agree": 1, "disagree": 0}}, "all methods": {"on_each_member's_sign": {"agree": 2, "disagree": 0}, "on_each_pair's_order": {"agree": 0, "disagree": 0, "too_close_to_tell": 1}}, "HSE06-D3(BJ) against r²SCAN+rVV10": {"on_each_member's_sign": {"agree": 2, "disagree": 0}, "on_each_pair's_order": {"agree": 1, "disagree": 0}, "mean_difference": -0.06, "mean_absolute_difference_as_percent_of_the_mean_size": 6.3, "mean_absolute_difference_in_changes_between_members_as_percent_of_their_mean_size": 19.5}, "rev-vdW-DF2 against r²SCAN+rVV10": {"on_each_member's_sign": {"agree": 2, "disagree": 0}, "on_each_pair's_order": {"agree": 1, "disagree": 0}, "mean_difference": -0.085, "mean_absolute_difference_as_percent_of_the_mean_size": 9.0, "mean_absolute_difference_in_changes_between_members_as_percent_of_their_mean_size": 2.4}, "RPBE against r²SCAN+rVV10": {"on_each_member's_sign": {"agree": 2, "disagree": 0}, "on_each_pair's_order": {"agree": 0, "disagree": 0, "too_close_to_tell": 1}, "mean_difference": -0.19, "mean_absolute_difference_as_percent_of_the_mean_size": 20.1, "mean_absolute_difference_in_changes_between_members_as_percent_of_their_mean_size": 92.7}, "ωB97M-V on a cluster against r²SCAN+rVV10": {"on_each_member's_sign": {"agree": 2, "disagree": 0}, "on_each_pair's_order": {"agree": 1, "disagree": 0}, "mean_difference": -0.005, "mean_absolute_difference_as_percent_of_the_mean_size": 0.5, "mean_absolute_difference_in_changes_between_members_as_percent_of_their_mean_size": 2.4}}}, {"quantity": "the saddle's energy from the gas, in eV", "methods_and_checks": ["Plane-wave PAW DFT on slabs in VASP 6.6.1, with no zero-point terms. A learned potential proposed the structures, r²SCAN+rVV10 converged them, and any other method is a single point on those. This sort of step missed our check against measurements. Against 4 measured apparent activation energies, of silanes with silica's OH and of water with Al–CH₃, with zero-point terms added, r²SCAN+rVV10 was off by 0.27 eV on average (31% of their mean size), and too low in 2. On the same structures the error was 0.26 eV (30%) in HSE06-D3(BJ), 0.28 eV (33%) in rev-vdW-DF2, 0.48 eV (56%) in RPBE. Of 5 differences over 0.3 eV between those cases, r²SCAN+rVV10 had the right sign in 3, and was off by 0.45 eV (55%) on average. One reference was measured in supercritical CO₂, and one is our slope through two measured rates. No barrier of a metal precursor, or on a nitride, was checked. As a rough test of energies, one molecule's ligand exchanges in r²SCAN+rVV10 released this share of a whole cycle's measured heat, which includes the film's condensation: 72% for Al₂O₃. These checks, and any counts of repeated searches, are from calculations in our DFT code, another code. On our DFT code's structures for 81 cases, VASP's barriers and energies differed from that code's by a mean 0.016 eV in r²SCAN+rVV10 (1.4% of their mean size), by 0.009 eV or less in HSE06-D3(BJ) and RPBE (under 1%), and by 0.031 eV in rev-vdW-DF2 (3%). In the 38 quickest of 64 cases that were repeated whole, r²SCAN+rVV10's values differed by a median 0.013 eV (1%). But three of those searches ended with another path or site, and had values up to fourfold, or 1.5 eV, apart. RPBE has no dispersion term, so can put a state that dispersion binds, as it does a large adsorbed molecule, far too high. The methods' agreement is therefore also counted without it. A value “on a cluster” is a hybrid's on the slab, corrected to the named method on a cluster that is cut from it, and so isn't independent of that hybrid's."], "members": [{"member": "Zr(NMe₂)₄", "note": "Its own record lists a doubt. Its first exchange was kept to paired silanols, and so may be at another site than that exchange's own record has. It lies at whichever site of one amorphous patch its own search chose, so a difference from another member can be that of their sites.", "r²SCAN+rVV10": -0.55, "HSE06-D3(BJ)": -0.38, "rev-vdW-DF2": -0.4, "RPBE": 0.32, "ωB97M-V on a cluster": -0.45}, {"member": "ZrCp(NMe₂)₃", "note": "Its own record lists a doubt. Its first exchange was kept to paired silanols, and so may be at another site than that exchange's own record has. It lies at whichever site of one amorphous patch its own search chose, so a difference from another member can be that of their sites.", "r²SCAN+rVV10": -0.12, "HSE06-D3(BJ)": -0.01, "rev-vdW-DF2": -0.05, "RPBE": 0.4, "ωB97M-V on a cluster": -0.04}], "agreement": {"margin": 0.03, "all methods but RPBE and ωB97M-V on a cluster": {"on_each_member's_sign": {"agree": 1, "disagree": 0, "too_close_to_tell": 1}, "on_each_pair's_order": {"agree": 1, "disagree": 0}}, "all methods": {"on_each_member's_sign": {"agree": 0, "disagree": 2}, "on_each_pair's_order": {"agree": 1, "disagree": 0}}, "HSE06-D3(BJ) against r²SCAN+rVV10": {"on_each_member's_sign": {"agree": 1, "disagree": 0, "too_close_to_tell": 1}, "on_each_pair's_order": {"agree": 1, "disagree": 0}, "mean_difference": 0.14, "mean_absolute_difference_as_percent_of_the_mean_size": 41.8, "mean_absolute_difference_in_changes_between_members_as_percent_of_their_mean_size": 14.0}, "rev-vdW-DF2 against r²SCAN+rVV10": {"on_each_member's_sign": {"agree": 2, "disagree": 0}, "on_each_pair's_order": {"agree": 1, "disagree": 0}, "mean_difference": 0.11, "mean_absolute_difference_as_percent_of_the_mean_size": 32.8, "mean_absolute_difference_in_changes_between_members_as_percent_of_their_mean_size": 18.6}, "RPBE against r²SCAN+rVV10": {"on_each_member's_sign": {"agree": 0, "disagree": 2}, "on_each_pair's_order": {"agree": 1, "disagree": 0}, "mean_difference": 0.695, "mean_absolute_difference_as_percent_of_the_mean_size": 207.5, "mean_absolute_difference_in_changes_between_members_as_percent_of_their_mean_size": 81.4}, "ωB97M-V on a cluster against r²SCAN+rVV10": {"on_each_member's_sign": {"agree": 2, "disagree": 0}, "on_each_pair's_order": {"agree": 1, "disagree": 0}, "mean_difference": 0.09, "mean_absolute_difference_as_percent_of_the_mean_size": 26.9, "mean_absolute_difference_in_changes_between_members_as_percent_of_their_mean_size": 4.7}}}, {"quantity": "the adsorption energy, in eV", "methods_and_checks": ["Plane-wave PAW DFT on slabs in VASP 6.6.1, with no zero-point terms. A learned potential proposed the structures, r²SCAN+rVV10 converged them, and any other method is a single point on those. This sort of step missed our check against measurements. Against 4 measured apparent activation energies, of silanes with silica's OH and of water with Al–CH₃, with zero-point terms added, r²SCAN+rVV10 was off by 0.27 eV on average (31% of their mean size), and too low in 2. On the same structures the error was 0.26 eV (30%) in HSE06-D3(BJ), 0.28 eV (33%) in rev-vdW-DF2, 0.48 eV (56%) in RPBE. Of 5 differences over 0.3 eV between those cases, r²SCAN+rVV10 had the right sign in 3, and was off by 0.45 eV (55%) on average. One reference was measured in supercritical CO₂, and one is our slope through two measured rates. No barrier of a metal precursor, or on a nitride, was checked. As a rough test of energies, one molecule's ligand exchanges in r²SCAN+rVV10 released this share of a whole cycle's measured heat, which includes the film's condensation: 72% for Al₂O₃. These checks, and any counts of repeated searches, are from calculations in our DFT code, another code. On our DFT code's structures for 81 cases, VASP's barriers and energies differed from that code's by a mean 0.016 eV in r²SCAN+rVV10 (1.4% of their mean size), by 0.009 eV or less in HSE06-D3(BJ) and RPBE (under 1%), and by 0.031 eV in rev-vdW-DF2 (3%). In the 38 quickest of 64 cases that were repeated whole, r²SCAN+rVV10's values differed by a median 0.013 eV (1%). But three of those searches ended with another path or site, and had values up to fourfold, or 1.5 eV, apart. RPBE has no dispersion term, so can put a state that dispersion binds, as it does a large adsorbed molecule, far too high. The methods' agreement is therefore also counted without it. A value “on a cluster” is a hybrid's on the slab, corrected to the named method on a cluster that is cut from it, and so isn't independent of that hybrid's."], "members": [{"member": "Zr(NMe₂)₄", "note": "Its own record lists a doubt. In its adsorbed state a bond of the surface's own has already changed. Its first exchange was kept to paired silanols, and so may be at another site than that exchange's own record has. It lies at whichever site of one amorphous patch its own search chose, so a difference from another member can be that of their sites.", "r²SCAN+rVV10": -0.82, "HSE06-D3(BJ)": -0.76, "rev-vdW-DF2": -0.73, "RPBE": -0.45, "ωB97M-V on a cluster": -0.77}, {"member": "ZrCp(NMe₂)₃", "note": "Its own record lists a doubt. Its first exchange was kept to paired silanols, and so may be at another site than that exchange's own record has. It lies at whichever site of one amorphous patch its own search chose, so a difference from another member can be that of their sites.", "r²SCAN+rVV10": -0.69, "HSE06-D3(BJ)": -0.65, "rev-vdW-DF2": -0.67, "RPBE": -0.34, "ωB97M-V on a cluster": -0.64}], "agreement": {"margin": 0.03, "all methods but RPBE and ωB97M-V on a cluster": {"on_each_member's_sign": {"agree": 2, "disagree": 0}, "on_each_pair's_order": {"agree": 1, "disagree": 0}}, "all methods": {"on_each_member's_sign": {"agree": 2, "disagree": 0}, "on_each_pair's_order": {"agree": 1, "disagree": 0}}, "HSE06-D3(BJ) against r²SCAN+rVV10": {"on_each_member's_sign": {"agree": 2, "disagree": 0}, "on_each_pair's_order": {"agree": 1, "disagree": 0}, "mean_difference": 0.05, "mean_absolute_difference_as_percent_of_the_mean_size": 6.6, "mean_absolute_difference_in_changes_between_members_as_percent_of_their_mean_size": 15.4}, "rev-vdW-DF2 against r²SCAN+rVV10": {"on_each_member's_sign": {"agree": 2, "disagree": 0}, "on_each_pair's_order": {"agree": 1, "disagree": 0}, "mean_difference": 0.055, "mean_absolute_difference_as_percent_of_the_mean_size": 7.3, "mean_absolute_difference_in_changes_between_members_as_percent_of_their_mean_size": 53.8}, "RPBE against r²SCAN+rVV10": {"on_each_member's_sign": {"agree": 2, "disagree": 0}, "on_each_pair's_order": {"agree": 1, "disagree": 0}, "mean_difference": 0.36, "mean_absolute_difference_as_percent_of_the_mean_size": 47.7, "mean_absolute_difference_in_changes_between_members_as_percent_of_their_mean_size": 15.4}, "ωB97M-V on a cluster against r²SCAN+rVV10": {"on_each_member's_sign": {"agree": 2, "disagree": 0}, "on_each_pair's_order": {"agree": 1, "disagree": 0}, "mean_difference": 0.05, "mean_absolute_difference_as_percent_of_the_mean_size": 6.6, "mean_absolute_difference_in_changes_between_members_as_percent_of_their_mean_size": 0.0}}}, {"quantity": "the reaction energy, in eV", "methods_and_checks": ["Plane-wave PAW DFT on slabs in VASP 6.6.1, with no zero-point terms. A learned potential proposed the structures, r²SCAN+rVV10 converged them, and any other method is a single point on those. This sort of step missed our check against measurements. Against 4 measured apparent activation energies, of silanes with silica's OH and of water with Al–CH₃, with zero-point terms added, r²SCAN+rVV10 was off by 0.27 eV on average (31% of their mean size), and too low in 2. On the same structures the error was 0.26 eV (30%) in HSE06-D3(BJ), 0.28 eV (33%) in rev-vdW-DF2, 0.48 eV (56%) in RPBE. Of 5 differences over 0.3 eV between those cases, r²SCAN+rVV10 had the right sign in 3, and was off by 0.45 eV (55%) on average. One reference was measured in supercritical CO₂, and one is our slope through two measured rates. No barrier of a metal precursor, or on a nitride, was checked. As a rough test of energies, one molecule's ligand exchanges in r²SCAN+rVV10 released this share of a whole cycle's measured heat, which includes the film's condensation: 72% for Al₂O₃. These checks, and any counts of repeated searches, are from calculations in our DFT code, another code. On our DFT code's structures for 81 cases, VASP's barriers and energies differed from that code's by a mean 0.016 eV in r²SCAN+rVV10 (1.4% of their mean size), by 0.009 eV or less in HSE06-D3(BJ) and RPBE (under 1%), and by 0.031 eV in rev-vdW-DF2 (3%). In the 38 quickest of 64 cases that were repeated whole, r²SCAN+rVV10's values differed by a median 0.013 eV (1%). But three of those searches ended with another path or site, and had values up to fourfold, or 1.5 eV, apart. RPBE has no dispersion term, so can put a state that dispersion binds, as it does a large adsorbed molecule, far too high. The methods' agreement is therefore also counted without it. A value “on a cluster” is a hybrid's on the slab, corrected to the named method on a cluster that is cut from it, and so isn't independent of that hybrid's."], "members": [{"member": "Zr(NMe₂)₄", "note": "Its own record lists a doubt. Its first exchange was kept to paired silanols, and so may be at another site than that exchange's own record has. It lies at whichever site of one amorphous patch its own search chose, so a difference from another member can be that of their sites.", "r²SCAN+rVV10": -0.61, "HSE06-D3(BJ)": -0.6, "rev-vdW-DF2": -0.59, "RPBE": -0.95}, {"member": "ZrCp(NMe₂)₃", "note": "Its own record lists a doubt. In RPBE another of its products lies lower. Its first exchange was kept to paired silanols, and so may be at another site than that exchange's own record has. It lies at whichever site of one amorphous patch its own search chose, so a difference from another member can be that of their sites.", "r²SCAN+rVV10": -0.39, "HSE06-D3(BJ)": -0.3, "rev-vdW-DF2": -0.28, "RPBE": -0.63}], "agreement": {"margin": 0.03, "all methods but RPBE": {"on_each_member's_sign": {"agree": 2, "disagree": 0}, "on_each_pair's_order": {"agree": 1, "disagree": 0}}, "all methods": {"on_each_member's_sign": {"agree": 2, "disagree": 0}, "on_each_pair's_order": {"agree": 1, "disagree": 0}}, "HSE06-D3(BJ) against r²SCAN+rVV10": {"on_each_member's_sign": {"agree": 2, "disagree": 0}, "on_each_pair's_order": {"agree": 1, "disagree": 0}, "mean_difference": 0.05, "mean_absolute_difference_as_percent_of_the_mean_size": 10.0, "mean_absolute_difference_in_changes_between_members_as_percent_of_their_mean_size": 36.4}, "rev-vdW-DF2 against r²SCAN+rVV10": {"on_each_member's_sign": {"agree": 2, "disagree": 0}, "on_each_pair's_order": {"agree": 1, "disagree": 0}, "mean_difference": 0.065, "mean_absolute_difference_as_percent_of_the_mean_size": 13.0, "mean_absolute_difference_in_changes_between_members_as_percent_of_their_mean_size": 40.9}, "RPBE against r²SCAN+rVV10": {"on_each_member's_sign": {"agree": 2, "disagree": 0}, "on_each_pair's_order": {"agree": 1, "disagree": 0}, "mean_difference": -0.29, "mean_absolute_difference_as_percent_of_the_mean_size": 58.0, "mean_absolute_difference_in_changes_between_members_as_percent_of_their_mean_size": 45.5}}}]}